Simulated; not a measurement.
{"formula": "SrMgSbF", "space_group": "P4/nmm", "property": "point defect", "of": {"defect": "Sr on Mg's site"}, "method": {"name": "r²SCAN supercell at one k-point, searched from several starting structures in PBEsol, corrected for its size, and set against HSE06's band edges", "program": "VASP 6.6.1, with our DFT code for the band edges and the permittivity, and pydefect 0.10.1 for the correction"}, "notes": ["Charges from +2 to −2 were calculated, in a supercell of 48 atoms whose images lie 10.0 Å apart. There, at one mean-value k-point, away from Γ, VASP relaxed 15 defect structures with PBEsol, and then, with r²SCAN, the best at each charge that the defect held. A relaxation stops, often at its first step in the second functional, once it is predicted to gain under 4 meV more in the first or 8 meV in the second, and that gain is counted. One that runs out of steps may have up to 50 meV left. The size correction (after Kumagai and Oba) uses a static permittivity of 14.8 to 15.7 by axis.", "An electron that might trap itself beside it wasn't sought. Only the nearest neighbours are listed, so longer bonds may be left out.", "The remaining notes are on the crystal's structure and ground state.", "The gap in r²SCAN is typically 20 to 30% too narrow, by our tests.", "With spin–orbit coupling a gap in r²SCAN is usually too narrow, so it needn't be nearer the real one than the gap without."], "caution": "Some of these results are doubtful; see the notes after them.", "values": {"stable_charges": null, "transition_levels": null, "formation_energy_with_fermi_level_at_valence_band_top_eV": null, "formation_energy_with_fermi_level_in_mid_gap_eV": null}, "structure": {"origin_choice": 2, "cell": {"a": 4.467, "c": 9.442}, "sites": [["Sr", "2c", 0.25, 0.25, 0.3725], ["Mg", "2a", 0.75, 0.25, 0], ["Sb", "2c", 0.25, 0.25, 0.8121], ["F", "2b", 0.75, 0.25, 0.5]], "relaxed_in": "r²SCAN", "starting_structure": "a calculated one from the Alexandria database"}, "ground_state": {"method": "r²SCAN", "program": "our DFT code", "energy_above_hull_meV_per_atom": 24, "magnetic_order": "none"}, "notes_on_the_results": {"notes": ["The band edges are HSE06's, by our DFT code, 1.7 eV apart. Aligned by the mean electrostatic potential, HSE06's valence-band top lies 0.20 eV below r²SCAN's, and its conduction-band bottom 0.03 eV below r²SCAN's, whose gap is 1.52 eV with the supercell's settings. These values leave out spin–orbit coupling, which narrows the ground state's gap by 0.17 eV. Unless it is said below, a deep level stays put while those edges move, so its depth changes by that edge's shift.", "The defect's levels aren't settled, since at a charge of +2 a run didn't finish or didn't settle.", "The study goes on without counting those runs of the defect, so none of the numbers below is settled. That leaves no calculated state at a charge of +2, though one there may be stable. It may lie far lower, so any formation energy below may be far too high, and any charge beyond those that were calculated is a guess. The states that are counted give no level in the gap.", "At a charge of 0, it has 4 Sb at 3.03 Å and 4 Mg at 3.25 Å, where Mg had 4 Sb at 2.85 Å and 4 Mg at 3.16 Å.", "Formation energy, not settled: 1.76 eV with the Fermi level in mid-gap (1.76 eV at the valence-band top and 1.76 eV at the conduction-band bottom), under the conditions of growth that favour the defect most, with chemical potentials, counted from the elements at 0 K, of −0.94 eV for Sr and 0.00 eV for Mg, in equilibrium with solid SrMg₂Sb₂ from the Materials Project and solid Sr₂MgSb₂ from OQMD. Under the conditions that favour it least, it costs 0.28 eV more. These energies put the crystal 24 meV per atom above its competing phases of other formulas, which is within the functional's error, so it is taken as level with them, which narrows the chemical potentials' range or fixes them.", "At a charge of +2 at least one starting structure didn't settle, or rearranged the whole cell, and is left out."], "on_the_method": {"known_error": "This sort of defect wasn't checked systematically, but donors' levels deeper than 0.1 eV were 0.4 eV from measured ones on average, and anion vacancies' 0.6 eV; formation energies were 0.5 eV off for Schottky and Frenkel pairs, nearly all in halides, and a like calculation of neutral oxygen vacancies was 0.8 eV off."}}, "run_times": {"this_property": ["Our DFT code, HSE06 single point with band energies (8 atoms, 75 k-points, bands at 3 k-points): 37 s on 16 vCPUs (AMD EPYC).", "Our DFT code, r²SCAN single point with band energies (8 atoms, 147 k-points, bands at 4 k-points): 7 s on 4 vCPUs (AMD EPYC).", "Our DFT code, r²SCAN DFPT Γ-point phonons, permittivity and Born charges with their ground state (8 atoms, 72 k-points, 200-point k-mesh for the density and further k-points of its own for the field's response): 53 s on 16 vCPUs (AMD EPYC).", "pydefect, finite-size charge corrections, 11 runs: 2 to 3 s each on 4 vCPUs (AMD EPYC), summing to 24 s.", "Its runs, timed or not, include those on the perfect crystal, and any on an element, but not those behind its hull of competing phases."]}}